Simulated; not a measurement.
{"formula": "Bi2TeS2", "space_group": "R-3m", "property": "refractive index and optical absorption", "method": {"name": "r²SCAN with spin–orbit coupling, by independent particles, with the shift that would give HSE06's gap without the coupling, and without excitons, local fields or phonons", "program": "dft", "known_error": "In our tests it missed 15 measured gaps of compounds of Tl, Pb or Bi by 0.4 eV on average, mostly too low, and eight refractive indices were 4% too high."}, "notes": ["Each transition is smeared by 0.1 eV, which limits how well an onset is placed.", "Local fields would lower the index and the absorption most for light polarised perpendicular to its layers. In our tests on four layered semiconductors, that index less the one within the layers was 0.2 to 0.6 too high, so a large birefringence may be half the real one, and a small one many times too small or of the wrong sign.", "The remaining notes are on the crystal's structure and ground state.", "The ground state's two gaps alone don't show whether spin–orbit coupling has inverted the bands.", "Without spin–orbit coupling, the gap in r²SCAN+rVV10 of a compound of Pb, Bi or Po can be far wider than the real one, as it is in PbTe and Bi₂Te₃.", "With spin–orbit coupling a gap in r²SCAN+rVV10 is usually too narrow, unless the bands are inverted, so it needn't be nearer the real one than the gap without."], "structure": {"cell": {"a": 4.156, "c": 29.013}, "sites": [["Bi", "6c", 0, 0, 0.4077], ["Te", "3a", 0, 0, 0], ["S", "6c", 0, 0, 0.2127]], "relaxed_in": "r²SCAN+rVV10", "starting_structure": "a calculated one from the Open Quantum Materials Database"}, "values": {"refractive_index_at_long_wavelengths": 4.55, "electronic_permittivity": 20.7, "refractive_index_at_589_nm": 5.2, "refractive_index_at_589_nm_by_polarisation": {"across c": 5.16, "along c": 5.34}, "birefringence_at_long_wavelengths": 0.555, "birefringence_at_589_nm": 0.188, "abbe_number": null, "onset_of_direct_absorption_at_1_per_μm_eV": 0.74, "onset_above_band_gap_eV": 0.05, "onset_of_direct_absorption_at_10_per_μm_eV": 1.25, "direct_absorption_at_589_nm_per_μm": 56, "efficiency_of_an_ideal_solar_cell_0.5_μm_thick_by_direct_absorption_percent": 22.4}, "ground_state": {"method": "r²SCAN+rVV10", "program": "dft", "energy_above_hull_meV_per_atom": 87, "magnetic_order": "none"}, "notes_on_the_results": {"notes": ["Every transition is moved up by 0.31 eV, which without the coupling would make the least direct gap 1.80 eV, as in HSE06. The coupling narrows r²SCAN's least direct gap by 1.11 eV, to 0.39 eV, which the shift makes 0.69 eV. It narrows r²SCAN's band gap by 1.03 eV, and the same change turns the 1.73 eV in HSE06 into 0.69 eV.", "Some polarisation reaches 1 per μm at 0.70 eV, and at 1.13 eV all of them do, a spread of 0.43 eV. By axis, it is first reached at 0.70 eV across c and 1.13 eV along c.", "Up to 8 eV, the mean ε₂, smoothed, has peaks of 29 at 2.2 eV and 20 at 3.1 eV.", "Light of 589 nm lies above the direct gap, so the index there is the real part of a complex one, which we haven't tested and which can change fast with the wavelength. The mean index doesn't rise from 656 nm to 486, where it is 5.23 and 3.68, so it has no Abbe number.", "Sunlight (AM1.5G) offers 60.8 mA/cm² above the band gap of 0.69 eV, of which a film 500 nm thick on a mirror, with no reflection at its front, absorbs 58.2. With only the radiative loss of a perfect absorber with that gap, a film's efficiency would be 22.4%.", "Without the coupling, by the same functional and shift, absorption would reach 1 per μm at 1.81 eV, which is 0.08 eV above its band gap of 1.73 eV; at 589 nm the absorption would be 21 per μm and the index 6.26; a film's efficiency would be 25.1%.", "HSE06's own gap with the coupling is 0.50 eV, where this spectrum takes 0.69."]}, "run_times": {"this_property": ["r²SCAN single point, 2 runs (5 atoms): 7 s (100 k-points) and 8 s (338 k-points) on 4 vCPUs (AMD EPYC).", "r²SCAN single point with band energies, 4 runs (5 atoms, 100 k-points): from 7 s (bands at 26 k-points) to 10 s (bands at 76 k-points) on 4 vCPUs (AMD EPYC), summing to 33 s.", "HSE06 single point with band energies (5 atoms, 121 k-points, bands at 10 k-points): 23 s on 16 vCPUs (AMD EPYC).", "r²SCAN+SOC single point with band energies (5 atoms, 100 k-points, with a search for the band edges over many further k-points): 6 s on 16 vCPUs (AMD EPYC).", "r²SCAN+SOC single point with independent-particle optics (5 atoms, 256 k-points, 16,384-point k-mesh for the optics, 54 empty bands): 9.9 min on 32 vCPUs (AMD EPYC).", "r²SCAN single point with independent-particle optics (5 atoms, 256 k-points, 16,384-point k-mesh for the optics, 27 empty bands): 88 s on 16 vCPUs (AMD EPYC).", "r²SCAN single point with independent-particle optics (5 atoms, 121 k-points, 27 empty bands): 44 s on 4 vCPUs (AMD EPYC).", "Together these used 5.9 vCPU-hours."]}}